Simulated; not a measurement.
{"formula": "MnPO3F·2H2O", "space_group": "P-1", "property": "electronic permittivity and Born charges", "method": {"name": "HSE06 perturbation theory, with the ions held, on the structure from r²SCAN+U+rVV10 (U = 1.7 eV on Mn), in its magnetic order", "program": "dft", "known_error": "In our tests of HSE06 on 15 magnetic insulators, beside four in which it gave no value or didn't finish, the electronic permittivity was typically 6% from the measured one, and no crystal's mean error was much over 10%, except in two compounds of Eu, whose values were 20 and 51% too high, but no tested crystal was molecular or hydrogen-bonded or was made of layers or chains."}, "notes": ["The indices and the reflectance, at normal incidence, hold well below the gap and above the vibrations, and the polarisability is by Clausius and Mossotti's relation. A single permittivity is a mean over directions, and the single index and the reflectance follow from the mean electronic permittivity. The principal indices are listed lowest first, and the birefringence is their spread.", "Tensors have x along a and y in the plane of a and b, and a Born tensor is that of the atom at its site's listed position, with a row for each direction of the field. An element's sites are numbered in the structure's order.", "The structure's stability wasn't tested in HSE06.", "The remaining notes are on the crystal's structure and ground state.", "In our tests on oxides of divalent Mn or Ni, the gap in r²SCAN with a U was mostly too narrow, by up to 1.8 eV.", "r²SCAN+U+rVV10 can choose the wrong magnetic order, or give one to a crystal that really has none."], "structure": {"cell": {"a": 5.436, "b": 5.663, "c": 7.891, "alpha": 80.63, "beta": 75.77, "gamma": 71.15}, "sites": [["Mn", "2i", 0.0288, 0.2987, 0.1799], ["H", "2i", 0.2223, 0.5768, 0.4689], ["H", "2i", 0.2334, 0.8397, 0.4803], ["H", "2i", 0.2843, 0.6687, 0.185], ["H", "2i", 0.4691, 0.3926, 0.1965], ["P", "2i", 0.3524, 0.0859, 0.7992], ["O", "2i", 0.1967, 0.6947, 0.5536], ["O", "2i", 0.2057, 0.316, 0.8995], ["O", "2i", 0.2549, 0.86, 0.8679], ["O", "2i", 0.2855, 0.499, 0.2343], ["O", "2i", 0.3482, 0.9725, 0.2346], ["F", "2i", 0.2793, 0.1687, 0.6117]], "relaxed_in": "r²SCAN+U+rVV10 (U = 1.7 eV on Mn)", "starting_structure": "a calculated one from the Materials Project"}, "values": {"electronic_permittivity": 2.46, "refractive_index": 1.57, "principal_refractive_indices": [1.533, 1.571, 1.595], "birefringence": 0.062, "reflectance_below_the_gap": 0.049, "electronic_polarisability_Å3_per_formula_unit": 8.65, "electronic_permittivity_tensor": [[2.45, 0, -0.05], [0, 2.54, 0.04], [-0.05, 0.04, 2.38]], "born_charges_e": [{"site": "Mn", "mean": 2.42, "tensor": [[2.54, -0.1, 0.03], [-0.03, 2.44, 0.03], [-0.09, 0.02, 2.29]]}, {"site": "H1", "mean": 0.58, "tensor": [[0.39, 0.02, 0.07], [0.05, 0.57, 0.2], [0.11, 0.21, 0.77]]}, {"site": "H2", "mean": 0.53, "tensor": [[0.46, 0.11, -0.13], [0.06, 0.47, -0.1], [-0.1, -0.16, 0.67]]}, {"site": "H3", "mean": 0.54, "tensor": [[0.47, 0.25, 0.05], [0.14, 0.73, -0.04], [0.05, -0.04, 0.42]]}, {"site": "H4", "mean": 0.62, "tensor": [[0.58, -0.33, -0.07], [-0.39, 0.95, 0.19], [-0.07, 0.14, 0.35]]}, {"site": "P", "mean": 3.35, "tensor": [[3.49, 0.03, -0.3], [0.08, 3.63, 0.15], [-0.11, 0.3, 2.94]]}, {"site": "O1", "mean": -1.05, "tensor": [[-0.85, -0.07, 0.13], [-0.04, -0.94, -0.1], [0.11, -0.06, -1.35]]}, {"site": "O2", "mean": -1.66, "tensor": [[-1.16, 0.29, 0.18], [0.27, -2.27, -0.38], [0.16, -0.44, -1.56]]}, {"site": "O3", "mean": -1.61, "tensor": [[-1.82, -0.44, 0.17], [-0.52, -1.99, 0.08], [0.18, 0.04, -1.01]]}, {"site": "O4", "mean": -1.14, "tensor": [[-1.12, -0.12, -0.09], [0.05, -1.35, -0.22], [-0.09, -0.16, -0.94]]}, {"site": "O5", "mean": -1.64, "tensor": [[-2.21, 0.31, 0.25], [0.28, -1.53, 0.04], [0.19, 0.01, -1.19]]}, {"site": "F", "mean": -0.94, "tensor": [[-0.76, 0.05, -0.29], [0.07, -0.69, 0.16], [-0.34, 0.13, -1.37]]}]}, "ground_state": {"method": "r²SCAN+U+rVV10", "program": "dft", "energy_above_hull_meV_per_atom": 10, "magnetic_order": "antiferromagnetic"}, "notes_on_the_results": {"notes": ["Light that passes straight through the layers has indices of 1.565 and 1.593, which differ by 0.028."]}, "run_times": {"this_property": ["HSE06 single point (48 atoms, 8 k-points, spin-polarised): 49 s on 16 vCPUs (Intel Xeon).", "HSE06 DFPT permittivity and Born charges with their ground state (48 atoms, 8 k-points, further k-points of its own for the field's response, spin-polarised): 7.4 min on 32 vCPUs (Intel Xeon).", "Together these used 4.2 vCPU-hours."]}}